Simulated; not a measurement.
{"material": "amorphous Si₁O₁.₂₂N₀.₅₂ on monolayer WS₂", "family": "amorphous insulators on monolayer channels", "design": {"channel": "WS2", "host": "Si", "guest": null, "share": 0.2, "nitrogen": 0.3}, "what": "one periodic stack of amorphous Si₁O₁.₂₂N₀.₅₂ and monolayer WS₂, with two interfaces", "formula": "W12H8N26O61S24Si48", "method": "A stack is periodic, with one perfect trigonal prismatic sheet of 12 formula units between the two faces of a film of the insulator. The film was melted and quenched alone by the learned potential PET-MAD, with every mass set to 25 u, and four hydrogens on each face, which extra anions balance (two H₂O in an oxide). Restraints kept it within 21 Å, the anions apart, and each hydrogen on an anion near its face. That potential, with D3's dispersion, laid the sheet on the film and set the stack's height. Then r²SCAN+rVV10 relaxed its atoms for up to about eight steps at Γ, and r²SCAN at one other k-point lined up the sheet and the film's middle by the potentials at their atoms. The insulator's edges are medians over 6 cells of the glass alone, which PET-MAD quenched and r²SCAN relaxed. They are from PBE0 with 1/ε∞ of exact exchange, in one snapshot of PET-MAD's zero-point and 300 K vibrations. The sheet is cut from the 2H crystal, as r²SCAN+rVV10 relaxes that. Its edges are the free sheet's in HSE06, each moved as spin–orbit coupling moves r²SCAN's. The code is our DFT code, but for the crystal, the spin–orbit shifts and the glass's ε∞, which are VASP's.", "check_against_measurements": {"summary": "This method failed its check, against 20 barriers for holes by photoemission on MoS₂ and WS₂ of one or more layers. A change of insulator was 1.31 eV off (root mean square), where 0.5 was allowed and predicting no change gives 1.28. The values were 1.0 eV off, and the worst, one each of TiO₂ and ZnO, 2.5 eV. Three changes of channel on silica were 0.95 eV off, against 0.57. Six conduction edges by internal photoemission were from 0.4 eV too low to 1.4 eV too high. These figures are from before hydrogen was tethered to the anions in the melt. The channel's gap, which the barrier for electrons subtracts, is unchecked, as are the density, the permittivity and the bonds.", "properties": {}}, "caveats": ["The barriers rest on the dipoles of the film's faces, which the potential and the assumed amount of hydrogen set, and the standard errors leave that out. The potential feels no long-range field, and nothing keeps a film unpolarised. So a stack's barriers are for the film's middle, between faces whose own can differ by 2 eV. An insulator that is grown on a sheet may meet it quite differently, and its screening of the sheet's gap isn't included.", "A stack has a gap if r²SCAN gives it over 0.3 eV at its one k-point. The others are averaged in, and the mean is unsound if they are the majority.", "By our own rule, a cell is partly crystallised if its cations' strongest Bragg peak is over half a perfect crystal's. Glassy ones have 0.15 to 0.4 of it, and some lie between.", "The hybrid's gaps of these glasses can miss those of real films by about 2 eV either way. Silica's is 9.9 eV against a measured 8.9 (Afanas'ev and Stesmans, 2000).", "The quick quench leaves defects in some films, such as molecules of water, or silicon with under four anions."], "against_photoemission": "This very pair wasn't compared. In the check's SiO₂ on monolayer WS₂, the barrier for holes is 0.97 eV above one group's measured value. In the check's SiO₂ on multilayer WS₂, the insulator's conduction edge over the channel's valence edge is 0.59 eV above one group's measured value, and the barrier for holes is 0.85 eV above one group's measured value. Nitrogen moves the valence edge, and this design may miss by another amount.", "this_stack": {"electron_barrier_ev": 2.625, "hole_barrier_ev": 1.86, "r2scan_gap_at_one_k_point_ev": 2.1}, "mean_of_all_stacks": {"electron_barrier_ev": 2.387, "hole_barrier_ev": 2.098, "percent_with_a_gap": 56.25}, "partly_crystallised": false, "strongest_bragg_peak_of_the_cations": 0.231, "closest_pair_across_without_hydrogen": {"atoms": "S–O", "angstrom": 3.01}, "hydrogens_on_no_anion": 0, "oxygens_with_two_or_more_hydrogens": 0, "silicons_with_under_four_anions": 3, "quench_ps": 14.1, "structure_from_learned_potential": {"lattice_angstrom": [[10.97, 0.0, 0.0], [-5.485, 9.5, 0.0], [0.0, 0.0, 27.345]], "sites_fractional": [["W", 0.1496, 0.6507, 0.0518], ["S", 0.8161, 0.3179, 0.9945], ["S", 0.8165, 0.3173, 0.1092], ["W", 0.318, 0.9838, 0.0509], ["S", 0.982, 0.649, 0.9951], ["S", 0.9834, 0.6512, 0.109], ["W", 0.1499, 0.1509, 0.0507], ["S", 0.816, 0.8173, 0.9943], ["S", 0.8172, 0.8181, 0.1087], ["W", 0.3164, 0.4836, 0.0518], ["S", 0.9831, 0.151, 0.9941], ["S", 0.9842, 0.151, 0.1084], ["W", 0.4831, 0.8172, 0.0519], ["S", 0.1485, 0.4833, 0.9954], ["S", 0.1496, 0.484, 0.1089], ["W", 0.483, 0.3171, 0.0514], ["S", 0.1497, 0.9831, 0.994], ["S", 0.1502, 0.9829, 0.1069], ["W", 0.6501, 0.6508, 0.0518], ["S", 0.3166, 0.3177, 0.9941], ["S", 0.3158, 0.3164, 0.1083], ["W", 0.8171, 0.9842, 0.0516], ["S", 0.4832, 0.6508, 0.9947], ["S", 0.483, 0.6506, 0.1089], ["W", 0.6498, 0.1512, 0.0518], ["S", 0.3166, 0.8159, 0.9945], ["S", 0.3164, 0.8177, 0.1087], ["W", 0.8158, 0.4836, 0.0521], ["S", 0.484, 0.151, 0.994], ["S", 0.4826, 0.1507, 0.1085], ["W", 0.9817, 0.8159, 0.0512], ["S", 0.6503, 0.4844, 0.9946], ["S", 0.6488, 0.4838, 0.109], ["W", 0.9823, 0.3167, 0.0517], ["S", 0.6498, 0.9842, 0.9948], ["S", 0.6504, 0.9847, 0.109], ["N", 0.2593, 0.5672, 0.8878], ["N", 0.0674, 0.7037, 0.7967], ["O", 0.0009, 0.8933, 0.7492], ["O", 0.3127, 0.6416, 0.3285], ["O", 0.0435, 0.7056, 0.505], ["Si", 0.482, 0.3752, 0.6384], ["N", 0.0469, 0.5096, 0.5675], ["O", 0.0932, 0.8792, 0.2526], ["O", 0.6117, 0.5293, 0.6547], ["O", 0.8299, 0.4577, 0.3412], ["Si", 0.7373, 0.5317, 0.3286], ["Si", 0.7088, 0.8294, 0.7565], ["Si", 0.4592, 0.0403, 0.2674], ["Si", 0.0819, 0.8663, 0.7928], ["Si", 0.1783, 0.6471, 0.7785], ["Si", 0.4949, 0.8792, 0.7883], ["O", 0.2368, 0.5454, 0.6376], ["Si", 0.11, 0.4204, 0.533], ["N", 0.634, 0.0867, 0.253], ["Si", 0.1238, 0.4248, 0.8571], ["O", 0.579, 0.3979, 0.3301], ["O", 0.6935, 0.2847, 0.848], ["Si", 0.3518, 0.904, 0.44], ["O", 0.3733, 0.0512, 0.4596], ["N", 0.6936, 0.1814, 0.6915], ["N", 0.3636, 0.8688, 0.2755], ["Si", 0.3645, 0.6515, 0.4804], ["Si", 0.6077, 0.0638, 0.3919], ["Si", 0.9597, 0.59, 0.5481], ["O", 0.4655, 0.1294, 0.3159], ["Si", 0.241, 0.2319, 0.35], ["Si", 0.1426, 0.4887, 0.6873], ["Si", 0.9959, 0.0628, 0.4283], ["N", 0.5122, 0.1911, 0.762], ["O", 0.3621, 0.0852, 0.2327], ["O", 0.8635, 0.5507, 0.8668], ["O", 0.3456, 0.3647, 0.6631], ["O", 0.93, 0.7625, 0.4308], ["O", 0.19, 0.8196, 0.4235], ["Si", 0.846, 0.3959, 0.8666], ["Si", 0.8356, 0.2606, 0.6513], ["O", 0.5365, 0.7092, 0.4725], ["Si", 0.5086, 0.2435, 0.358], ["Si", 0.2182, 0.6164, 0.5875], ["N", 0.8952, 0.8901, 0.6585], ["O", 0.3328, 0.7595, 0.7984], ["O", 0.9722, 0.697, 0.684], ["N", 0.2716, 0.5607, 0.4276], ["N", 0.0833, 0.6814, 0.3194], ["Si", 0.0525, 0.9919, 0.6287], ["Si", 0.4303, 0.2163, 0.5442], ["O", 0.128, 0.7221, 0.8983], ["O", 0.8072, 0.4695, 0.5285], ["Si", 0.0289, 0.1712, 0.5986], ["N", 0.6405, 0.8407, 0.2777], ["O", 0.4805, 0.4871, 0.7408], ["O", 0.8093, 0.2283, 0.5197], ["O", 0.6916, 0.0594, 0.3447], ["Si", 0.3059, 0.1481, 0.448], ["N", 0.2225, 0.7666, 0.606], ["O", 0.4421, 0.9357, 0.389], ["Si", 0.2585, 0.7447, 0.3088], ["O", 0.6384, 0.917, 0.6573], ["O", 0.9442, 0.6782, 0.5925], ["O", 0.5374, 0.0142, 0.8253], ["O", 0.1276, 0.4967, 0.8042], ["Si", 0.9959, 0.7675, 0.2942], ["Si", 0.2516, 0.5103, 0.3663], ["O", 0.4923, 0.9302, 0.7318], ["O", 0.7308, 0.6424, 0.3678], ["Si", 0.0881, 0.4795, 0.4296], ["N", 0.5943, 0.8055, 0.7965], ["Si", 0.808, 0.9827, 0.6675], ["O", 0.196, 0.4048, 0.7221], ["N", 0.3546, 0.2151, 0.3885], ["O", 0.8321, 0.6371, 0.2829], ["O", 0.0414, 0.3932, 0.4782], ["Si", 0.3088, 0.9492, 0.6121], ["Si", 0.3222, 0.3709, 0.7209], ["N", 0.1771, 0.1298, 0.2983], ["O", 0.8857, 0.0645, 0.2922], ["O", 0.5792, 0.2278, 0.5319], ["O", 0.7719, 0.3094, 0.6057], ["N", 0.1599, 0.9296, 0.6405], ["N", 0.8806, 0.1379, 0.6347], ["N", 0.6662, 0.0286, 0.444], ["O", 0.3612, 0.2482, 0.4957], ["O", 0.7006, 0.4381, 0.7255], ["O", 0.5065, 0.2589, 0.6666], ["O", 0.9747, 0.3964, 0.675], ["O", 0.065, 0.1442, 0.3724], ["N", 0.7441, 0.7068, 0.7325], ["Si", 0.6091, 0.2692, 0.7117], ["Si", 0.3516, 0.1589, 0.7846], ["Si", 0.0033, 0.0402, 0.3183], ["O", 0.1203, 0.1551, 0.6449], ["N", 0.1061, 0.2876, 0.5576], ["O", 0.4512, 0.9958, 0.6422], ["O", 0.4176, 0.1854, 0.8413], ["Si", 0.6325, 0.5394, 0.7145], ["Si", 0.8606, 0.7937, 0.3847], ["O", 0.2955, 0.3983, 0.3467], ["Si", 0.0383, 0.7138, 0.4472], ["Si", 0.5796, 0.876, 0.4797], ["N", 0.9633, 0.3591, 0.8818], ["N", 0.4027, 0.8274, 0.4821], ["Si", 0.2041, 0.0531, 0.2457], ["Si", 0.0146, 0.6979, 0.8569], ["O", 0.7049, 0.9499, 0.5211], ["O", 0.1655, 0.3017, 0.8516], ["Si", 0.0675, 0.7503, 0.6334], ["N", 0.9943, 0.5617, 0.4195], ["Si", 0.5662, 0.0029, 0.6811], ["O", 0.9427, 0.1334, 0.4664], ["O", 0.8022, 0.9793, 0.729], ["O", 0.609, 0.2154, 0.3944], ["Si", 0.7411, 0.3087, 0.5481], ["Si", 0.5501, 0.1668, 0.8215], ["Si", 0.712, 0.0134, 0.2901], ["O", 0.1426, 0.1115, 0.2043], ["N", 0.0702, 0.43, 0.3668], ["O", 0.0041, 0.8419, 0.8474], ["O", 0.8523, 0.9269, 0.4074], ["Si", 0.9071, 0.7928, 0.7046], ["N", 0.2817, 0.5754, 0.5335], ["O", 0.9982, 0.0148, 0.5756], ["O", 0.4601, 0.3427, 0.5812], ["O", 0.3377, 0.0589, 0.5673], ["O", 0.1725, 0.6258, 0.7195], ["O", 0.1328, 0.0608, 0.4478], ["N", 0.9629, 0.8716, 0.3341], ["O", 0.2806, 0.2356, 0.7559], ["Si", 0.9919, 0.5315, 0.3577], ["Si", 0.7913, 0.0973, 0.4895], ["O", 0.2394, 0.9929, 0.7872], ["H", 0.5373, 0.7826, 0.2695], ["H", 0.6894, 0.7843, 0.2814], ["H", 0.1405, 0.0788, 0.1712], ["H", 0.6474, 0.0763, 0.2166], ["H", 0.2942, 0.5457, 0.9191], ["H", 0.344, 0.6273, 0.8663], ["H", 0.1808, 0.669, 0.8973], ["H", 0.0864, 0.2076, 0.8518]]}, "structure_after_r2scan": {"lattice_angstrom": [[10.97, 0.0, 0.0], [-5.485, 9.5, 0.0], [0.0, 0.0, 27.345]], "sites_fractional": [["W", 0.1222, 0.6274, 0.0499], ["S", 0.7881, 0.2939, 0.9923], ["S", 0.7884, 0.2931, 0.1072], ["W", 0.2897, 0.9604, 0.0492], ["S", 0.9543, 0.6256, 0.9926], ["S", 0.9552, 0.6272, 0.1072], ["W", 0.1222, 0.1275, 0.049], ["S", 0.7883, 0.7934, 0.992], ["S", 0.7892, 0.794, 0.1071], ["W", 0.2886, 0.4605, 0.0497], ["S", 0.955, 0.1274, 0.9918], ["S", 0.9557, 0.127, 0.1068], ["W", 0.4558, 0.794, 0.0502], ["S", 0.1208, 0.46, 0.9928], ["S", 0.1217, 0.4602, 0.1072], ["W", 0.4554, 0.2937, 0.0493], ["S", 0.1221, 0.9597, 0.9918], ["S", 0.1221, 0.9594, 0.1057], ["W", 0.6225, 0.627, 0.0499], ["S", 0.289, 0.2945, 0.9917], ["S", 0.2891, 0.294, 0.1065], ["W", 0.789, 0.9605, 0.0495], ["S", 0.4565, 0.628, 0.9928], ["S", 0.4555, 0.6267, 0.1073], ["W", 0.6218, 0.127, 0.0496], ["S", 0.2902, 0.7934, 0.9926], ["S", 0.2889, 0.7943, 0.1073], ["W", 0.7883, 0.4601, 0.0501], ["S", 0.4559, 0.1271, 0.9918], ["S", 0.4552, 0.1271, 0.1068], ["W", 0.9544, 0.7928, 0.0493], ["S", 0.6227, 0.4607, 0.9922], ["S", 0.6212, 0.4596, 0.1072], ["W", 0.9549, 0.2934, 0.0496], ["S", 0.6218, 0.9601, 0.9923], ["S", 0.623, 0.9611, 0.1073], ["N", 0.2604, 0.5669, 0.8881], ["N", 0.0713, 0.7085, 0.7963], ["O", 0.004, 0.8996, 0.7503], ["O", 0.3247, 0.6509, 0.3297], ["O", 0.0502, 0.7107, 0.5062], ["Si", 0.4888, 0.381, 0.6398], ["N", 0.0542, 0.5158, 0.5682], ["O", 0.1035, 0.8867, 0.253], ["O", 0.6177, 0.5352, 0.656], ["O", 0.8417, 0.4649, 0.3409], ["Si", 0.7493, 0.5395, 0.3289], ["Si", 0.7126, 0.8357, 0.7576], ["Si", 0.4695, 0.0493, 0.2679], ["Si", 0.0873, 0.8714, 0.7929], ["Si", 0.1822, 0.6515, 0.7786], ["Si", 0.4987, 0.8844, 0.7895], ["O", 0.2432, 0.5495, 0.6382], ["Si", 0.1166, 0.4268, 0.5335], ["N", 0.6448, 0.0965, 0.2538], ["Si", 0.1237, 0.4266, 0.8568], ["O", 0.5911, 0.4053, 0.3305], ["O", 0.6909, 0.2881, 0.8511], ["Si", 0.3609, 0.9102, 0.4417], ["O", 0.3847, 0.059, 0.4604], ["N", 0.7004, 0.1874, 0.6923], ["N", 0.3758, 0.8776, 0.2758], ["Si", 0.3742, 0.6572, 0.4816], ["Si", 0.6154, 0.0678, 0.3925], ["Si", 0.9658, 0.5952, 0.5493], ["O", 0.4728, 0.1359, 0.3168], ["Si", 0.2529, 0.2399, 0.3506], ["Si", 0.1485, 0.4934, 0.6879], ["Si", 0.0058, 0.07, 0.4288], ["N", 0.5183, 0.1972, 0.7633], ["O", 0.3725, 0.0941, 0.2332], ["O", 0.8645, 0.5561, 0.8651], ["O", 0.3512, 0.3691, 0.6641], ["O", 0.9415, 0.7736, 0.4316], ["O", 0.1992, 0.8257, 0.4256], ["Si", 0.8467, 0.401, 0.8664], ["Si", 0.8413, 0.2656, 0.6516], ["O", 0.5465, 0.7149, 0.4738], ["Si", 0.5202, 0.2511, 0.3588], ["Si", 0.2252, 0.6226, 0.5888], ["N", 0.9004, 0.8961, 0.6594], ["O", 0.3367, 0.7631, 0.7988], ["O", 0.9781, 0.7039, 0.6856], ["N", 0.2813, 0.5669, 0.4286], ["N", 0.0959, 0.6918, 0.3204], ["Si", 0.0573, 0.9973, 0.6293], ["Si", 0.4369, 0.2221, 0.5455], ["O", 0.1265, 0.7204, 0.8986], ["O", 0.8139, 0.4754, 0.529], ["Si", 0.034, 0.1757, 0.5983], ["N", 0.6535, 0.8498, 0.2753], ["O", 0.4851, 0.4919, 0.742], ["O", 0.8158, 0.2349, 0.5196], ["O", 0.696, 0.0592, 0.345], ["Si", 0.3163, 0.1551, 0.4489], ["N", 0.229, 0.7724, 0.6072], ["O", 0.4496, 0.9411, 0.3903], ["Si", 0.2722, 0.7553, 0.3101], ["O", 0.6427, 0.9221, 0.6579], ["O", 0.9502, 0.6823, 0.594], ["O", 0.5384, 0.0178, 0.827], ["O", 0.1294, 0.5008, 0.8042], ["Si", 0.0072, 0.7759, 0.2947], ["Si", 0.2627, 0.5186, 0.3672], ["O", 0.4979, 0.9364, 0.733], ["O", 0.7443, 0.6502, 0.3683], ["Si", 0.0975, 0.4883, 0.4301], ["N", 0.6011, 0.8141, 0.7985], ["Si", 0.8124, 0.9878, 0.6679], ["O", 0.2013, 0.4098, 0.7229], ["N", 0.3663, 0.223, 0.3893], ["O", 0.8442, 0.6452, 0.2832], ["O", 0.0487, 0.4015, 0.4786], ["Si", 0.3143, 0.9549, 0.6133], ["Si", 0.3273, 0.3757, 0.7218], ["N", 0.1879, 0.1378, 0.2988], ["O", 0.896, 0.0728, 0.2932], ["O", 0.5853, 0.2331, 0.5326], ["O", 0.778, 0.315, 0.606], ["N", 0.1647, 0.935, 0.6409], ["N", 0.885, 0.1423, 0.6345], ["N", 0.6754, 0.0335, 0.4444], ["O", 0.3694, 0.2548, 0.4967], ["O", 0.707, 0.4444, 0.7268], ["O", 0.5132, 0.2647, 0.668], ["O", 0.9809, 0.4017, 0.6749], ["O", 0.0765, 0.1533, 0.373], ["N", 0.7477, 0.7128, 0.7335], ["Si", 0.6161, 0.2754, 0.7131], ["Si", 0.3553, 0.1616, 0.7844], ["Si", 0.0141, 0.049, 0.3189], ["O", 0.1265, 0.1615, 0.6446], ["N", 0.1096, 0.2914, 0.557], ["O", 0.4566, 0.0022, 0.6435], ["O", 0.4156, 0.1857, 0.8416], ["Si", 0.6376, 0.5446, 0.716], ["Si", 0.8719, 0.8026, 0.3852], ["O", 0.3059, 0.406, 0.3473], ["Si", 0.046, 0.7201, 0.4484], ["Si", 0.5901, 0.8818, 0.4806], ["N", 0.9637, 0.3638, 0.8818], ["N", 0.4137, 0.8337, 0.4832], ["Si", 0.2141, 0.0604, 0.2462], ["Si", 0.0176, 0.7019, 0.8563], ["O", 0.7164, 0.9573, 0.5215], ["O", 0.1625, 0.3016, 0.8509], ["Si", 0.0732, 0.7556, 0.635], ["N", 0.002, 0.5691, 0.4198], ["Si", 0.572, 0.009, 0.6823], ["O", 0.9526, 0.1418, 0.4663], ["O", 0.8055, 0.9847, 0.7295], ["O", 0.6209, 0.2216, 0.3945], ["Si", 0.7473, 0.3146, 0.5485], ["Si", 0.5511, 0.1704, 0.8231], ["Si", 0.7215, 0.0205, 0.2901], ["O", 0.1484, 0.1149, 0.2048], ["N", 0.0818, 0.4398, 0.3675], ["O", 0.0117, 0.8487, 0.8477], ["O", 0.8622, 0.9359, 0.407], ["Si", 0.9113, 0.7987, 0.7057], ["N", 0.2887, 0.5819, 0.5343], ["O", 0.0034, 0.0186, 0.5759], ["O", 0.4675, 0.3486, 0.5825], ["O", 0.3436, 0.0643, 0.5682], ["O", 0.1783, 0.6312, 0.7195], ["O", 0.1431, 0.0683, 0.448], ["N", 0.9744, 0.8806, 0.3345], ["O", 0.2844, 0.2389, 0.7562], ["Si", 0.0032, 0.5403, 0.3582], ["Si", 0.8011, 0.1049, 0.4898], ["O", 0.2454, 0.9949, 0.7851], ["H", 0.5526, 0.7927, 0.2642], ["H", 0.7073, 0.7977, 0.2742], ["H", 0.1325, 0.0724, 0.1728], ["H", 0.6631, 0.0954, 0.2174], ["H", 0.2976, 0.5415, 0.9179], ["H", 0.3441, 0.6276, 0.8662], ["H", 0.1799, 0.6679, 0.8977], ["H", 0.0825, 0.2081, 0.8495]]}, "definitions": "The barrier for holes is the channel's valence edge less the insulator's, and that for electrons is the insulator's conduction edge less the channel's. By our own rule, the glass's valence edge passes over one filled level for every 20 anions, which in oxides usually puts it 0.2 to 0.7 eV under the highest, and with nitrogen can put it further. Its conduction edge passes over up to as many empty levels that are spread over fewer than ten atoms.", "run_times": ["r²SCAN and HSE06 on the channel in our DFT code, 2 runs (3 to 12 atoms): 22 to 28 s each on 16 vCPUs (AMD EPYC, Intel Xeon).", "melt, quench and vibrations of the glass with PET-MAD, 6 runs (118 atoms): 2,823 to 2,901 s each on 4 vCPUs (AMD EPYC).", "r²SCAN relaxation of the glass in our DFT code, 6 runs (118 atoms): 81 to 374 s each on 16 vCPUs (AMD EPYC, Intel Xeon).", "levels of the glass in our DFT code, once with HSE06 and twice with dielectric-dependent PBE0, 6 runs (118 atoms): 159 to 203 s each on 16 vCPUs (AMD EPYC).", "melt and quench of the film with PET-MAD, 16 runs (143 atoms): 2,606 to 3,207 s each on 4 vCPUs (AMD EPYC).", "relaxation of the sheet on the film with PET-MAD and D3, 16 runs (179 atoms): 209 to 434 s each on 4 vCPUs (Intel Xeon).", "r²SCAN+rVV10 relaxation of the stack in our DFT code, 16 runs (179 atoms): 82 to 171 s each on 16 vCPUs (AMD EPYC)."]}